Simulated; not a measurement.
{"formula": "YAu6Ga2", "space_group": "C2/m", "property": "Bader charges", "method": {"name": "r²SCAN, with Bader's analysis of the density", "program": "our DFT code", "known_error": "In our tests on over 100 crystals, our DFT code's and VASP's mean charges of an element differed by 0.01 e in the median, and by about 0.3 e at most, in perchlorates, where our DFT code's match a calculation with all the electrons."}, "notes": ["Sites are numbered by element in the order of the structure's list, and are given only where an element's atoms differ by 0.05 e or more.", "A Bader charge is not an oxidation state: in a salt it's usually smaller, and in an alloy it also counts how the atoms share the space.", "Our own script averages the atoms' charges, and gives any maximum of the density on a bond between two like atoms of a non-metal or metalloid to those atoms.", "Electrons between the atoms, as in an electride, count as an atom's unless the density has a maximum there.", "The values leave out spin–orbit coupling."], "structure": {"cell": {"a": 10.017, "b": 6.341, "c": 5.469, "beta": 96.22}, "sites": [["Y", "2a", 0, 0, 0], ["Au", "4h", 0, 0.2294, 0.5], ["Au", "8j", 0.2296, 0.2693, 0.2484], ["Ga", "4i", 0.4077, 0, 0.1388]], "relaxed_in": "r²SCAN", "starting_structure": "a calculated one from the Alexandria database"}, "values": {"mean_charges_e": {"Y": 1.88, "Au": -0.48, "Ga": 0.5}, "charges_of_unlike_sites_e": {"Au1": -0.54, "Au2": -0.45}, "mean_basin_volumes_Å3": {"Y": 15.0, "Au": 21.6, "Ga": 14.0}}, "ground_state": {"method": "r²SCAN", "program": "our DFT code", "energy_above_hull_meV_per_atom": 84, "magnetic_order": "none"}, "run_times": {"this_property": ["Our DFT code, r²SCAN single point with Bader charges (9 atoms, 576 k-points): 14 s on 16 vCPUs (AMD EPYC)."]}}